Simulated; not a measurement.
{"formula": "Mn2Au8In", "space_group": "C2/m", "property": "Bader charges", "method": {"name": "r²SCAN, with Bader's analysis of the density", "program": "our DFT code", "known_error": "In our tests on over 100 crystals, our DFT code's and VASP's mean charges of an element differed by 0.01 e in the median, and by about 0.3 e at most, in perchlorates, where our DFT code's match a calculation with all the electrons."}, "notes": ["Sites are numbered by element in the order of the structure's list, and are given only where an element's atoms differ by 0.05 e or more.", "A Bader charge is not an oxidation state: in a salt it's usually smaller, and in an alloy it also counts how the atoms share the space.", "Our own script averages the atoms' charges, and gives any maximum of the density on a bond between two like atoms of a non-metal or metalloid to those atoms.", "Electrons between the atoms, as in an electride, count as an atom's unless the density has a maximum there.", "The values leave out spin–orbit coupling.", "The remaining notes are on the crystal's structure and ground state.", "r²SCAN can give a metal moments that are too large, or that the real one lacks, and can choose the wrong order."], "caution": "The crystal's structure or ground state is in some doubt; see the notes after the results.", "values": {"mean_charges_e": {"Mn": 1.03, "Au": -0.37, "In": 0.92}, "charges_of_unlike_sites_e": {"Au1": -0.41, "Au2": -0.34, "Au3": -0.46, "Au4": -0.28}, "mean_basin_volumes_Å3": {"Mn": 11.2, "Au": 19.3, "In": 15.4}}, "structure": {"cell": {"a": 14.782, "b": 4.14, "c": 6.552, "beta": 106.66}, "sites": [["Mn", "4i", 0.276, 0, 0.3557], ["Au", "4i", 0.1013, 0, 0.4562], ["Au", "4i", 0.182, 0, 0.9116], ["Au", "4i", 0.3554, 0, 0.8011], ["Au", "4i", 0.4537, 0, 0.277], ["In", "2a", 0, 0, 0]], "relaxed_in": "r²SCAN", "starting_structure": "a calculated one from the Alexandria database"}, "ground_state": {"method": "r²SCAN", "program": "our DFT code", "energy_above_hull_meV_per_atom": 25, "magnetic_order": "antiferromagnetic"}, "notes_on_the_results": {"notes": ["The remaining notes are on the crystal's structure and ground state.", "Against the structure on which the magnetic orders were first compared, the lowest one's relaxation strains the crystal by up to 1.7% and shifts atoms by up to 0.05 Å."]}, "run_times": {"this_property": ["Our DFT code, r²SCAN single point with Bader charges (22 atoms, 225 k-points, spin-polarised): 67 s on 16 vCPUs (AMD EPYC)."]}}